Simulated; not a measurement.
{"material": "amorphous Hf₅₉Al₂₄Ta₁₇ oxide", "nominal_atomic_percent": {"Al": 8.09, "Hf": 19.9, "O": 66.27, "Ta": 5.73}, "how_its_cells_were_made": "The learned potential PET-MAD-S 1.6 cooled 6 melts of about 101 atoms (starting temperature 4000 to 4400 K) at 87 to 97 K/ps, with its pressure corrected to DFT's, to 45% of their starting temperature, and then to 300 K in a few ps. VASP, in r²SCAN+rVV10 without spin, then relaxed each glass's atoms and volume at 0 K. Springs kept the hot anions from pairing. So fast a quench leaves more disorder than a real glass has, and the composition may really crystallise or unmix.", "cells": 6, "density": {"method": "The volume that VASP's r²SCAN+rVV10 gave after the learned potential's quench.", "known_error": "It was 4% from the measured density (root mean square) in 45 oxide glasses and dense films.", "g_per_cm3": 8.06}, "thermal_conductivity": {"method": "Calculated by the harmonic theory of Allen and Feldman, in r²SCAN+rVV10 without spin, by our plane-wave PAW DFT code. That relaxed each cell's atoms again at its volume, to 0.003 eV/Å, and found its force constants by perturbation theory, at 500 eV and Γ. They were interpolated to 4×4×4 wavevectors, with the long-ranged forces of the Born charges. A mode's diffusivity sums its couplings to the others by the heat flux, and we gave that sum's delta function a Gaussian's standard deviation of 1.2 meV, which is four spacings of the lower half of the modes. The modes have Bose–Einstein statistics, and the structure is frozen at every temperature. Anharmonicity, the long free paths of sound waves, any electrons' heat and a film's interfaces are left out.", "known_error": "It usually reads low, and it failed its check on films. For about 55 bulk oxide glasses at room temperature, it gave a median 0.8 of the measured value, and 0.65 to 1.1 for eight in ten. About a quarter of those were measured as diffusivities, which we multiplied by our own heat capacities. For 19 oxide and nitride films the median was 0.8 too, but that range was 0.5 to 1.6, and it predicted the changes between one laboratory's films no better than assuming none. In–Zn and In–Ga–Zn oxides read 0.45 to 0.75, and no oxide of Hf or Zr could be checked. Other temperatures are nearly unchecked, and the cold values can be much lower still, as Si₃N₄'s was at 100 K.", "numerical_tests": "In tests on three to fourteen oxide cells each, other k-points, a higher cutoff or HSE06 moved the value at 300 K by under 2%. Twice the atoms moved Al₂O₃'s by 2%, and SiO₂'s by −1 ± 8%. VASP's force constants, with our own sum, agreed within 3% in two cells.", "cautions": ["Some of these results are doubtful; see the notes after them."], "at_300_k_w_per_m_k": 0.816, "its_standard_error_over_the_cells": 0.02, "by_cell_at_300_k_w_per_m_k": {"1": 0.855, "2": 0.757, "3": 0.883, "4": 0.738, "5": 0.799, "6": 0.866}, "thermal_diffusivity_at_300_k_mm2_per_s": 0.327, "by_temperature_w_per_m_k": {"100 K": 0.378, "150 K": 0.534, "200 K": 0.657, "250 K": 0.749, "300 K": 0.816, "400 K": 0.903, "500 K": 0.953, "600 K": 0.983}, "notes_on_the_results": {"cautions": ["In cell 1, the Bragg reflections are near or over our limit for a glass, so there may be some crystalline order."]}}, "minimum_thermal_conductivity": {"method": "Cahill and Pohl's formula, for comparison, with the speeds of sound from Voigt's averages of VASP's r²SCAN+rVV10 elastic constants. For those a learned potential proposed how the ions follow a strain.", "known_error": "For about 75 oxides and nitrides, the value at 300 K was a median 1.0 times the measured one, and 0.7 to 1.6 for eight in ten. Such cells' Young's moduli average about a fifth under the measured ones, so the speeds are probably a tenth low.", "longitudinal_and_transverse_speeds_km_per_s": [5.03, 2.62], "at_300_k_w_per_m_k": 0.97, "at_high_temperature_w_per_m_k": 1.1}, "thermodynamics": {"method": "Our harmonic sums over the same r²SCAN+rVV10 modes of our DFT code, at constant volume.", "known_error": "They weren't checked against measurements. They leave out anharmonicity, expansion, the glass transition and the configurational entropy.", "heat_capacity_j_per_g_k": {"100 K": 0.124, "150 K": 0.188, "200 K": 0.24, "250 K": 0.28, "300 K": 0.31, "400 K": 0.35, "500 K": 0.373, "600 K": 0.387}, "vibrational_entropy_at_300_k_j_per_k_and_mole_of_atoms": 18.8, "zero_point_energy_mev_per_atom": 73.4}, "vibrations": {"method": "Our sums over the same harmonic r²SCAN+rVV10 modes and Allen–Feldman diffusivities of our DFT code, with the cells pooled. A participation ratio is 1 where all atoms share a mode's energy equally.", "known_error": "They weren't checked against measurements. In four cells of various glasses, VASP's wavenumbers agreed within about 5 cm⁻¹ (root mean square). So small a cell describes the lowest band poorly, and overstates a localised mode's participation ratio.", "columns": ["per cent of the modes", "their mean diffusivity in mm²/s", "per cent of the conductivity at 300 K", "their mean participation ratio at Γ", "per cent of the infrared intensity at Γ, by the Born charges of every cell"], "by_wavenumber_per_cm": {"0 to 100": [8.9, 0.523, 19.3, 0.21, 0.8], "100 to 200": [17.4, 0.338, 23.6, 0.28, 4.7], "200 to 300": [14.2, 0.283, 15.0, 0.37, 15.1], "300 to 400": [13.9, 0.314, 14.6, 0.37, 21.3], "400 to 500": [13.2, 0.296, 11.3, 0.34, 16.4], "500 to 600": [11.2, 0.276, 7.5, 0.3, 15.7], "600 to 700": [8.5, 0.275, 4.7, 0.26, 12.6], "700 to 800": [6.8, 0.263, 2.9, 0.23, 6.3], "800 to 900": [4.5, 0.188, 1.0, 0.13, 5.1], "900 to 1000": [1.5, 0.083, 0.1, 0.05, 1.9], "1000 to 1100": [0.1, 0.087, 0.0, 0.01, 0.2]}}, "dielectric_response": {"method": "Perturbation theory in r²SCAN+rVV10 by our DFT code, on a shifted 2×2×2 mesh, with the ions' part from the harmonic modes at Γ. One soft mode can dominate that part in a cell, so these are medians over every cell.", "known_error": "These weren't themselves checked against measurements. In 356 oxide cells both constants were a median 2% above those of a method in VASP, whose static constant erred by about 25% against measured oxides. That one was 1.6 to 1.8 times too high for five of nine films with much La or Zr, and only 0.4 to 0.6 of the four highest measured constants, those of Nb₂O₅, SrTa₂O₆, LaLuO₃ and a bismuth borate.", "electronic_dielectric_constant": 4.13, "static_dielectric_constant": 17.9, "mean_born_charges_e": {"Al": 3.06, "Hf": 4.96, "O": -2.37, "Ta": 5.79}}, "run_times": ["r²SCAN+rVV10 relaxation, perturbation theory with a field and Allen–Feldman sums in our DFT code, 6 runs (100 to 101 atoms): 701 to 1,028 s each on 16 vCPUs (AMD EPYC)."]}